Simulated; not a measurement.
{"formula": "La3Ga2AlO9", "space_group": "P-3m1", "property": "spin–orbit splittings at the band edges", "method": {"name": "r²SCAN with spin–orbit coupling", "program": "dft", "known_error": "In our tests on 11 semiconductors with no atom heavier than tellurium, r²SCAN's split-off energies were typically 5% under the measured ones (in Carrier and Wei, arXiv:cond-mat/0403409), while its gaps are usually too narrow, and its spin splittings have had only one test against measurement (Sakano et al., arXiv:1205.3005)."}, "notes": ["The bands, and so the gap, were made self-consistent with spin–orbit coupling, with no atom moved.", "The crystal has an inversion, which with time reversal keeps every level twofold, so no band's spins are split.", "The remaining notes are on the crystal's structure and ground state.", "The gap in r²SCAN is typically 20 to 30% too narrow, by our tests."], "values": {"r²SCAN_gap_without_the_coupling_eV": 3.93, "r²SCAN_gap_with_the_coupling_eV": 3.92, "valence_top_at": "A", "conduction_bottom_at": "Γ", "valence_spin_splitting_meV": 0, "valence_spin_splitting_coefficient_α_eV_Å": 0, "conduction_spin_splitting_meV": 0, "conduction_spin_splitting_coefficient_α_eV_Å": 0}, "structure": {"cell": {"a": 5.44, "c": 6.664}, "sites": [["La", "1a", 0, 0, 0], ["La", "2d", "1/3", "2/3", 0.3326], ["Ga", "2d", "1/3", "2/3", 0.8289], ["Al", "1b", 0, 0, 0.5], ["O", "3e", 0.5, 0, 0], ["O", "6i", 0.1635, 0.8365, 0.6626]], "relaxed_in": "r²SCAN", "starting_structure": "a calculated one from the Alexandria database"}, "ground_state": {"method": "r²SCAN", "program": "dft", "energy_above_hull_meV_per_atom": 27, "magnetic_order": "none"}, "notes_on_the_results": {"notes": ["Without the coupling, neither edge is a threefold level that lies clear of the other bands, so no split-off energy is given."]}, "run_times": {"this_property": ["r²SCAN+SOC single point with band energies (15 atoms, 72 k-points, with a search for the band edges over many further k-points): 12 s on 16 vCPUs (AMD EPYC)."]}}